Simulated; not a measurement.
{"formula": "SrTa2O6", "space_group": "Pnma", "property": "relaxed structure and ground state", "method": {"name": "r²SCANh", "program": "dft", "in_general": "The crystal is relaxed with density functional theory in a plane-wave PAW code, using r²SCANh, a hybrid of r²SCAN with a tenth of exact exchange, with spin. DFT starts from a learned potential's guess (PET-MAD or PET-OMat) where that lies near the starting structure, and from the starting structure too where the guess goes far. A few collinear magnetic orders are tried wherever a moment survives, and the relaxation keeps the starting symmetry unless such an order lowers it. All this is at 0 K, for perfectly ordered crystals, without zero-point energy, spin–orbit coupling, a Hubbard U or long-range dispersion forces. Here r²SCAN relaxes each crystal first and searches its magnetic orders. r²SCANh then relaxes it again on a coarser k-mesh, and its energy is corrected to the usual mesh by the change that r²SCAN shows between the two. That leaves an error of about 2 meV per atom in an insulator, and up to 20 in a metal. Where both functionals give a crystal no moments and a gap of over 0.15 eV, and r²SCAN shows that the coarser mesh displaces its structure, that is corrected in the same way."}, "structure": {"cell": {"a": 11.02, "b": 7.622, "c": 5.617}, "sites": [["Sr", "4c", 0.0393, 0.25, 0.0376], ["Ta", "8d", 0.1425, 0.5042, 0.5356], ["O", "4c", 0.1459, 0.25, 0.4697], ["O", "4c", 0.3702, 0.25, 0.1379], ["O", "8d", 0.024, 0.5334, 0.2823], ["O", "8d", 0.2137, 0.0488, 0.8584]], "relaxed_in": "r²SCANh", "starting_structure": "a measured one from the Crystallography Open Database", "before_relaxation": {"space_group": "Pnma", "cell": {"a": 11.013, "b": 7.632, "c": 5.621}, "sites": [["Sr", "4c", 0.0387, 0.25, 0.0377], ["Ta", "8d", 0.1426, 0.5042, 0.5362], ["O", "4c", 0.143, 0.25, 0.469], ["O", "4c", 0.371, 0.25, 0.141], ["O", "8d", 0.025, 0.533, 0.28], ["O", "8d", 0.215, 0.049, 0.859]]}}, "values": {"volume_Å3_per_atom": 13.11, "density_g_per_cm3": 7.68, "formation_energy_eV_per_atom": -3.309, "band_gap_eV": 4.68, "least_direct_gap_eV": 4.68, "magnetic_order": "none"}, "measured": ["Measured at an unlisted temperature: a = 11.013 Å, b = 7.632 Å and c = 5.621 Å (Zhurnal Neorganicheskoi Khimii 38, 1071, 1993; COD 1534928). The relaxed volume is 0.1% smaller. In the measured cell, the relaxed fractional coordinates put every atom within 0.04 Å of its measured place."], "notes_on_the_results": {"notes": ["Relaxed SrTa₂O₆: space group Pnma, 36 atoms in the primitive cell, 13.11 Å³ per atom, 7.68 g/cm³", "Neighbours: Sr has 8 O at 2.54 to 2.70 Å [1 more O at 3.40 Å]. Ta has 6 O at 1.90 to 2.12 Å [TaO₆ octahedron, uneven bonds, angles 78 to 100°]. O1 has 2 Ta at 1.97 Å (158° apart) and 1 Sr at 2.70 Å. O2 has 2 Ta at 1.96 Å (145° apart) and 1 Sr at 2.61 Å. O3 has 2 Ta at 1.94 and 2.12 Å (102° apart) and 2 Sr at 2.54 and 2.57 Å. O4 has 2 Ta at 1.90 and 2.02 Å (139° apart) and 1 Sr at 2.66 Å. The shortest Ta–Ta distance is 3.17 Å, Sr–Ta 3.59 Å and Sr–Sr 3.93 Å.", "Formation energy: −3.309 eV per atom, from fcc Sr (space group Fm-3m, ferromagnetic in the lowest state that our search found in r²SCANh, unlike the real metal; the moments lower it by about 15 meV per atom), bcc Ta (space group Im-3m) and O₂ molecules.", "Magnetism: no moments.", "r²SCAN had relaxed the crystal to 13.18 Å³ per atom.", "Band gap (r²SCANh): 4.68 eV, direct, at Γ. On this structure r²SCAN's gap is 3.84 eV, and direct."]}, "run_times": {"this_calculation": ["The learned potential PET-MAD, first guess at the structure, which DFT may not use (36 atoms): 10 s on 4 vCPUs (AMD EPYC).", "r²SCAN single point, 3 runs (36 atoms): from 11 s to 14 s (both of those: 90 k-points) on 16 vCPUs (AMD EPYC), summing to 39 s.", "r²SCAN single point (36 atoms, 8 k-points): 12 s on 4 vCPUs (AMD EPYC).", "r²SCAN relaxation (36 atoms, 24 k-points, 6 steps): 14 s on 16 vCPUs (AMD EPYC).", "r²SCANh relaxation (36 atoms, 8 k-points, 6 steps): 50 s on 16 vCPUs (AMD EPYC).", "r²SCAN single point with band energies (36 atoms, 24 k-points, bands at 58 k-points): 14 s on 16 vCPUs (AMD EPYC).", "r²SCAN single point with band energies (36 atoms, 24 k-points, bands at 4 k-points): 23 s on 4 vCPUs (AMD EPYC).", "r²SCANh single point (36 atoms, 18 k-points): 42 s on 16 vCPUs (AMD EPYC).", "Together these used 45 vCPU-minutes."]}}